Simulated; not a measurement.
{"formula": "RbGdMgSe3", "space_group": "Cmcm", "property": "band gap", "method": {"name": "HSE06, without phonons or spin–orbit coupling", "program": "dft", "known_error": "In our tests on 150 semiconductors to which it gave 1 to 4 eV, HSE06 missed the measured gap by 0.3 eV on average, and was up to about 1 eV too narrow in ionic ones."}, "notes": ["Whether the gap is direct is judged in the zone of the magnetic cell, which is twice as large as the crystal's primitive cell and folds its bands.", "HSE06 with spin–orbit coupling isn't set up here for magnets.", "The remaining notes are on the crystal's structure and ground state.", "r²SCAN+rVV10 can choose the wrong magnetic order, or give one to a crystal that really has none."], "structure": {"cell": {"a": 4.254, "b": 15.002, "c": 11.187}, "sites": [["Rb", "4c", 0, 0.2583, 0.25], ["Gd", "4a", 0, 0, 0], ["Mg", "4c", 0, 0.5388, 0.25], ["Se", "4c", 0, 0.9401, 0.25], ["Se", "8f", 0, 0.375, 0.5567]], "relaxed_in": "r²SCAN+rVV10", "starting_structure": "a calculated one from the Alexandria database"}, "values": {"band_gap_eV": 3.28, "gap_type": "indirect", "least_direct_gap_eV": 3.4, "band_gap_with_spin_orbit_eV": null}, "ground_state": {"method": "r²SCAN+rVV10", "program": "dft", "energy_above_hull_meV_per_atom": 40, "band_gap_eV": 2.7, "magnetic_order": "antiferromagnetic"}, "run_times": {"this_property": ["HSE06 single point with band energies (24 atoms, 12 k-points, bands at 7 k-points, spin-polarised): 79 s on 32 vCPUs (Intel Xeon)."]}}